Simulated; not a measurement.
{"material": "amorphous Ge₁₀Te₇₇Se₁₃", "nominal_atomic_percent": {"Ge": 10.0, "Se": 13.0, "Te": 77.0}, "how_its_cells_were_made": "A learned potential (a NEP) cooled 6 melts of about 100 atoms (starting temperature 1200 K) at 0.7 K/ps, under 0.3 GPa, and another, PET-MAD, annealed them. VASP, in r²SCAN+rVV10 without spin, then relaxed each glass's atoms and volume at 0 K. The melts were cooled under a load, which was chosen to bring six trial glasses near their measured densities. So fast a quench leaves more disorder than a real glass has, and the composition may really crystallise or unmix.", "cell": "Number 4 of 6. One cell's values scatter about the glass's.", "atoms_in_the_cell": {"Ge": 10, "Se": 13, "Te": 77}, "structure": {"method": "A learned potential's quench, last relaxed in r²SCAN+rVV10 by our DFT code.", "cubic_cell_side_angstrom": 15.302, "positions_angstrom": {"Ge": [[13.23, 8.07, 8.98], [12.66, 5.28, 11.4], [11.14, 11.71, 12.1], [15.17, 4.54, 14.1], [7.96, 10.13, 11.73], [5.01, 9.75, 11.98], [11.24, 9.95, 6.45], [9.64, 9.81, 14.93], [15.03, 14.8, 5.48], [6.52, 8.7, 1.6]], "Se": [[5.91, 15.28, 5.5], [12.56, 10.34, 8.44], [9.61, 11.08, 10.39], [4.87, 7.81, 13.33], [8.84, 8.45, 13.17], [13.96, 1.49, 4.62], [11.5, 7.11, 10.4], [6.47, 9.14, 10.16], [10.06, 12.03, 14.21], [13.32, 6.0, 13.59], [6.39, 11.48, 12.91], [8.26, 10.36, 1.5], [0.38, 10.03, 6.48]], "Te": [[12.54, 10.21, 4.15], [9.12, 0.57, 14.53], [6.06, 5.01, 11.15], [13.35, 6.96, 6.67], [13.55, 1.79, 10.26], [12.25, 1.65, 14.3], [1.05, 11.21, 2.94], [11.94, 1.33, 7.97], [12.68, 0.12, 1.43], [1.47, 8.28, 5.0], [7.89, 6.52, 1.16], [5.37, 5.74, 4.76], [4.63, 6.38, 7.41], [0.24, 4.49, 1.4], [5.53, 9.17, 4.13], [14.65, 4.39, 9.97], [15.02, 14.09, 7.99], [7.54, 2.64, 13.59], [10.74, 8.1, 3.17], [8.96, 3.69, 5.83], [1.97, 5.3, 12.85], [5.57, 15.15, 14.52], [11.87, 14.12, 11.43], [2.85, 0.24, 14.6], [1.85, 6.31, 6.91], [15.04, 13.52, 13.47], [9.29, 15.09, 11.75], [14.87, 2.05, 13.48], [9.13, 11.46, 6.26], [1.86, 1.24, 2.59], [3.84, 14.5, 9.15], [5.45, 12.8, 6.4], [0.12, 9.23, 1.31], [2.17, 14.52, 4.44], [13.18, 10.07, 12.17], [2.52, 3.47, 4.29], [2.29, 6.34, 1.29], [2.26, 2.38, 6.77], [14.57, 3.63, 5.85], [6.91, 13.59, 2.92], [15.27, 7.61, 10.63], [2.29, 8.55, 9.41], [9.95, 0.65, 4.18], [6.88, 12.95, 8.85], [11.79, 4.01, 1.6], [3.79, 11.15, 2.76], [11.6, 8.36, 0.49], [9.43, 2.72, 2.33], [12.4, 5.84, 3.54], [10.82, 13.75, 6.76], [14.71, 12.06, 11.09], [5.0, 1.44, 7.45], [8.68, 14.93, 8.4], [9.28, 4.77, 13.38], [9.03, 3.7, 8.61], [7.62, 8.77, 6.28], [6.05, 4.62, 1.86], [10.25, 7.52, 6.39], [3.86, 4.06, 9.65], [2.33, 11.72, 6.84], [7.75, 6.09, 9.32], [4.17, 9.17, 0.11], [13.19, 13.14, 4.6], [2.26, 12.74, 14.38], [2.74, 10.7, 11.19], [9.66, 13.75, 2.57], [3.31, 2.46, 11.92], [1.36, 9.77, 14.19], [12.02, 4.0, 7.25], [3.98, 4.77, 15.05], [10.97, 3.29, 11.64], [4.44, 9.96, 7.12], [6.11, 0.64, 1.84], [6.27, 3.07, 5.12], [15.16, 14.5, 1.19], [1.24, 0.44, 9.63], [5.17, 0.37, 11.3]]}}, "density": {"method": "The volume that VASP's r²SCAN+rVV10 gave after the learned potential's quench.", "known_error": "It was about 4% under the measured density in 32 chalcogenide glasses and films.", "g_per_cm3": 5.37}, "thermal_conductivity": {"method": "Calculated by the harmonic theory of Allen and Feldman, in r²SCAN+rVV10 without spin, by our plane-wave PAW DFT code. That relaxed the cell's atoms again at its volume, to 0.003 eV/Å, and found its force constants by perturbation theory, at 300 eV and Γ. They were interpolated to 4×4×4 wavevectors. The long-ranged forces of the Born charges are left out in this cell, where the filled and empty levels at that k-point, which may be a defect's, lie within 0.5 eV, and the levels there are smeared by 0.05 eV. A mode's diffusivity sums its couplings to the others by the heat flux, and we gave that sum's delta function a Gaussian's standard deviation of 0.26 meV, which is four spacings of the lower half of the modes. The modes have Bose–Einstein statistics, and the structure is frozen at every temperature. Anharmonicity, the long free paths of sound waves, any electrons' heat and a film's interfaces are left out.", "known_error": "It usually reads low, and it failed its check on changes. For about 35 chalcogenide glasses and films at room temperature, it gave a median of about 0.75 of the measured value, and 0.6 to 1.15 for eight in ten. Most bulk selenides read about 0.7, as did Ge₂Sb₂Te₅, the best-measured film, while one laboratory's films and two Te-rich glasses mostly read high. It followed the changes among bulk Ge–Ga–Se glasses, but among like tellurides it did worse than assuming none. Other temperatures are unchecked, and many such glasses soften or crystallise below 600 K.", "at_300_k_w_per_m_k": 0.128, "along_x_y_and_z_at_300_k_w_per_m_k": [0.14, 0.114, 0.131], "by_temperature_w_per_m_k": {"100 K": 0.123, "150 K": 0.126, "200 K": 0.127, "250 K": 0.128, "300 K": 0.128, "400 K": 0.129, "500 K": 0.129, "600 K": 0.129}}, "run_times": ["r²SCAN+rVV10 relaxation, perturbation theory and Allen–Feldman sums in our DFT code (100 atoms): 3,043 s on 16 vCPUs (AMD EPYC)."]}